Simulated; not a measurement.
{"formula": "Ba2B2O5", "space_group": "P2_1/c", "property": "refractive index and optical absorption", "method": {"name": "r²SCAN by independent particles, moved to HSE06's gap, without excitons, local fields, phonons or spin–orbit coupling", "program": "dft", "known_error": "In our tests on 54 crystals with direct gaps over 1.2 eV, it missed the refractive index measured below the gap by 3% on average, while Abbe numbers were about a quarter too high, and absorption near the edge was often only half the measured."}, "notes": ["The remaining notes are on the crystal's structure and ground state.", "The gap in r²SCAN is typically 20 to 30% too narrow, by our tests."], "structure": {"cell": {"a": 10.316, "b": 4.36, "c": 12.827, "beta": 102.1}, "sites": [["Ba", "4e", 0.0733, 0.2242, 0.1583], ["Ba", "4e", 0.4108, 0.7047, 0.112], ["B", "4e", 0.2076, 0.1944, 0.4391], ["B", "4e", 0.3153, 0.6994, 0.8225], ["O", "4e", 0.0835, 0.2165, 0.3788], ["O", "4e", 0.2111, 0.7374, 0.2422], ["O", "4e", 0.2481, 0.1831, 0.0381], ["O", "4e", 0.3084, 0.0165, 0.4053], ["O", "4e", 0.4399, 0.6889, 0.3282]], "relaxed_in": "r²SCAN", "starting_structure": "a calculated one from the Materials Project"}, "values": {"refractive_index_at_long_wavelengths": 1.68, "electronic_permittivity": 2.83, "refractive_index_at_589_nm": 1.7, "refractive_index_at_589_nm_by_polarisation": {"along b": 1.68, "at 39° from a": 1.7, "at 51° from c": 1.72}, "birefringence_at_long_wavelengths": 0.04, "birefringence_at_589_nm": 0.042, "abbe_number": 57, "onset_of_direct_absorption_at_1_per_μm_eV": 6.33, "onset_above_band_gap_eV": 0.64, "onset_of_direct_absorption_at_10_per_μm_eV": 6.8, "direct_absorption_at_589_nm_per_μm": 0, "efficiency_of_an_ideal_solar_cell_0.5_μm_thick_by_direct_absorption_percent": 0.0}, "ground_state": {"method": "r²SCAN", "program": "dft", "energy_above_hull_meV_per_atom": 11, "magnetic_order": "none"}, "notes_on_the_results": {"notes": ["Every transition is moved up by 1.11 eV, which makes the least direct gap 5.79 eV, as in HSE06. The band gap in HSE06 is 5.70 eV, and without phonons nothing is absorbed between the two.", "The transition across r²SCAN's least direct gap, at Γ, is forbidden or nearly so: its Kane energy 2|p|²/m is under 0.01 eV. The first transition at that point whose mean Kane energy is 1 eV or more lies 2.31 eV higher.", "Direct absorption that is under 1 per μm, but can still matter in a thick piece, begins at the least direct gap of 5.79 eV.", "Some polarisation reaches 1 per μm at 6.23 eV, and at 6.46 eV all of them do, a spread of 0.23 eV. The first polarisation lies at 41° from c and the last along b, 90° apart.", "Up to 13 eV, the mean ε₂, smoothed by 0.1 eV, has a peak of 3.3 at 11.1 eV.", "The onsets share the error of HSE06's gap. In our tests on crystals other than halides to which it gave 4 to 6 eV, HSE06 missed 14 measured band gaps by 0.4 eV on average, nearly always too narrow, and 28 edges of absorption by as much, either way.", "The remaining notes are on the crystal's structure and ground state.", "Another structure of this formula, one from the Materials Project in space group P2_1/c too but with its atoms arranged differently, lies 6 meV per atom below the crystal."]}, "run_times": {"this_property": ["HSE06 single point with band energies (36 atoms, 15 k-points, bands at 7 k-points): 28 s on 16 vCPUs (AMD EPYC).", "r²SCAN single point with independent-particle optics (36 atoms, 36 k-points, 268 bands, k·p interpolation between the k-points): 43 s on 16 vCPUs (AMD EPYC).", "r²SCAN single point with independent-particle optics (36 atoms, 36 k-points, 1 k-point for the optics, 112 empty bands): 28 s on 16 vCPUs (Intel Xeon).", "Together these used 26 vCPU-minutes."]}}